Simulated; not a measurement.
{"formula": "C11H7ClFN3O", "space_group": "Cc", "property": "effective masses", "method": {"name": "r²SCAN+rVV10 without spin–orbit coupling or phonons, as the bare bands' conductivity masses, averaged over each edge's carriers at 300 K", "program": "The DFT code and BoltzTraP2 26.3.1"}, "notes": ["A carrier's mass is the harmonic mean over directions.", "The distance to the next band is the least at one k-point, among the states within 0.1 eV of the edge.", "A density-of-states mass gives the effective density of states at 300 K, and can lie under the conductivity mass where a band isn't parabolic.", "Values are capped at 50 mₑ. A heavier mass is only rough, and the interpolation's noise can make it far too light.", "The remaining notes are on the crystal's structure and ground state.", "In a crystal of molecules, the gap in r²SCAN+rVV10 was typically 35 to 45% narrower than by G₀W₀ in our tests."], "values": {"electron_mass_mₑ": 8.5, "electron_masses_by_direction_mₑ": {"along b": 3.9, "at 8° from [10−1]": 17, "at 5° from [101]": 29}, "electron_density_of_states_mass_mₑ": 5.8, "effective_density_of_conduction_states_at_300_K_per_cm3": 3.5e+20, "conduction_bottom_at": "Γ", "distance_to_the_next_conduction_band_eV": 0.0, "hole_mass_mₑ": 5.0, "hole_masses_by_direction_mₑ": {"along c": 3.2, "along b": 3.5, "normal to the bc plane": "over 50"}, "hole_density_of_states_mass_mₑ": 5.1, "effective_density_of_valence_states_at_300_K_per_cm3": 2.9e+20, "valence_top_at": "Γ", "distance_to_the_next_valence_band_eV": 0.0}, "structure": {"cell": {"a": 18.571, "b": 3.741, "c": 14.762, "beta": 100.84}, "sites": [["C", "4a", 0, -0.0003, 0], ["C", "4a", 0.0082, 0.0204, 0.3487], ["C", "4a", 0.1623, 0.3999, 0.0653], ["C", "4a", 0.1696, 0.3388, 0.1587], ["C", "4a", 0.2175, 0.2773, 0.0222], ["C", "4a", 0.2294, 0.1641, 0.2092], ["C", "4a", 0.2794, 0.0965, 0.0699], ["C", "4a", 0.2841, 0.0427, 0.1647], ["C", "4a", 0.3954, 0.2007, 0.553], ["C", "4a", 0.4343, 0.3131, 0.4775], ["C", "4a", 0.4421, 0.3339, 0.3259], ["H", "4a", 0.0223, 0.0659, 0.5715], ["H", "4a", 0.0376, 0.1044, 0.2954], ["H", "4a", 0.1164, 0.4547, 0.5258], ["H", "4a", 0.2333, 0.1205, 0.2823], ["H", "4a", 0.3304, 0.1027, 0.7025], ["H", "4a", 0.32, 0.0032, 0.9512], ["H", "4a", 0.4198, 0.2699, 0.2546], ["O", "4a", 0.4208, 0.2657, 0.6341], ["N", "4a", 0.0369, 0.1053, 0.4356], ["N", "4a", 0.3315, 0.0262, 0.5209], ["N", "4a", 0.405, 0.2308, 0.3901], ["Cl", "4a", 0.2085, 0.3572, 0.9049], ["F", "4a", 0.1161, 0.4589, 0.2018]], "relaxed_in": "r²SCAN+rVV10", "starting_structure": "a measured one from the Crystallography Open Database"}, "ground_state": {"method": "r²SCAN+rVV10", "program": "dft", "energy_above_hull_meV_per_atom": 317, "magnetic_order": "none"}, "notes_on_the_results": {"notes": ["Holes, whose edge lies at Γ: 3.24 mₑ along c, 3.48 along b and 180 normal to the bc plane, with a harmonic mean of 4.99. Their density-of-states mass, with all bands and valleys, is 5.12 mₑ. At the edge's own wavevector, the next band lies 0.12 eV lower. Among the states within 0.1 eV of the edge, that vertical distance falls to zero."], "on_the_method": {"known_error": "We have no test on crystals of molecules or on bands as narrow as its electrons' and holes', whose masses depend strongly on the functional, and whose real carriers often hop as small polarons."}}, "run_times": {"this_property": ["r²SCAN+rVV10 single point with band energies, 5 runs (48 atoms, 24 k-points): from 21 s (bands at 66 k-points) to 83 s (bands at 320 k-points) on 16 vCPUs (Intel Xeon), summing to 4.2 min.", "BoltzTraP2, band interpolation and Boltzmann transport (48 atoms, 4 bands, 167 irreducible k-points): 2 s on 4 vCPUs (AMD EPYC).", "Together these used 68 vCPU-minutes."]}}